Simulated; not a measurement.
{"material": "amorphous Nb₀.₈Pr₀.₂O₂.₃ on GaN", "family": "amorphous insulators on GaN and silicon carbide", "design": {"channel": "GaN", "host": "Nb", "guest": "Pr", "share": 0.2, "nitrogen": 0}, "what": "one cell of amorphous Nb₀.₈Pr₀.₂O₂.₃", "formula": "Nb24Pr6O69", "method": "Quenched from the melt with the learned potential PET-MAD, which also gave the vibrations, and relaxed with its cell in r²SCAN (our DFT code). The gap with vibrations is from one snapshot, so its difference from the gap at rest is noisy. A gap is at Γ. It passes over one filled level for every 20 anions, and up to as many empty ones that are spread over fewer than ten atoms. The number of empty levels that are passed over is 0 in r²SCAN, 0 in HSE06, and in dielectric-dependent PBE0 0 at rest and 2 in the snapshot. So those four gaps may not all end on the same level. With no empty level passed over in each, and the same filled ones, the gaps would be 3.51, 4.55, 5.07 and 4.70 eV. Our DFT code is version 0.2.0, and VASP is version 6.6.1, in our patched build r10. PET-MAD gives forces in two ways, as the gradient of its energy and by a quicker direct prediction, which needn't agree with it. This cell was quenched with the gradient, and the glasses in the method's own check against measurements with the direct forces. The optical permittivity is from r²SCAN in VASP.", "check_against_measurements": {"summary": "Barriers for holes were compared with 18 photoemission values from three groups, mostly of simple oxides on GaN. A change of insulator within one group's values was 0.63 eV off, against 1.03 eV for predicting no change, but among the metal oxides alone it was hardly better than predicting no change. Barriers for electrons failed the same check (1.6 eV off, no better than no change), and oxynitrides, the interface's own dipole and the other properties are unchecked.", "properties": {"barrier for holes": {"bar": "missed, with an error in a change of 0.63 eV, where 0.5 was allowed and predicting no change gives 1.03", "least_change_taken_as_resolved": "0.65 eV"}}, "failed": {"barrier for electrons": "an error in a change of 1.63 eV, against a bar of 0.50 and 1.60 for predicting no change"}}, "known_limit": "Against 12 measured cases on GaN and SiC, ten of this method's conduction edges were within about 0.8 eV, as often high as low. MgO's was about 3 eV too low, and that of an oxide of Al and Ti 1.5 eV too high. So a change in the barrier for electrons between insulators was no better than predicting none. Where our DFT code holds a lanthanide's 4f shell in the core, it uses pslibrary's PAW files with an added f projector. That projector was set by agreement with VASP, so a repeat in VASP isn't wholly independent.", "caveats": ["The learned potential treated Pr as La. DFT has Pr with its 4f shell in the core, so the edges leave out any 4f levels.", "By our own rule, a cell is partly crystallised if its cations' strongest Bragg peak is over half a perfect crystal's. Glassy ones have 0.15 to 0.4 of it, and some lie between.", "The hybrid's gaps of these glasses can miss those of real films by about 2 eV either way. Silica's is 9.9 eV against a measured 8.9 (Afanas'ev and Stesmans, 2000), and MgO's barriers on GaN are 2.3 eV for holes and 0.1 for electrons, against a measured 1.2 and 2.8 (Supardan and colleagues, 2019)."], "quench_ps": 14.1, "partly_crystallised": false, "density_g_cm3": 4.776, "optical_permittivity_zz": 4.482, "gap_ev": {"r2scan": 3.508, "hse06": 4.549, "dielectric_dependent_pbe0": 5.07, "dielectric_dependent_pbe0_with_vibrations": 4.866}, "cations": {"Nb": {"anions_around": 5.75, "median_bond_angstrom": 1.957}, "Pr": {"anions_around": 7.667, "median_bond_angstrom": 2.526}}, "largest_force_left_ev_angstrom": 0.043, "structure_from_learned_potential": {"lattice_angstrom": [[11.442, 0.0, 0.0], [0.0, 11.442, 0.0], [0.0, 0.0, 11.442]], "sites_fractional": [["O", 0.0779, 0.8168, 0.5095], ["Pr", 0.3519, 0.0642, 0.5682], ["O", 0.0019, 0.6257, 0.9374], ["O", 0.2729, 0.3609, 0.286], ["Nb", 0.3012, 0.343, 0.6583], ["O", 0.1114, 0.9143, 0.7508], ["O", 0.6371, 0.8659, 0.2497], ["Nb", 0.0342, 0.194, 0.5444], ["O", 0.4683, 0.9878, 0.8722], ["O", 0.6668, 0.1918, 0.0554], ["Nb", 0.1485, 0.45, 0.3649], ["O", 0.9558, 0.4777, 0.742], ["O", 0.7468, 0.585, 0.7483], ["O", 0.1702, 0.8361, 0.2825], ["O", 0.8594, 0.4755, 0.0705], ["Nb", 0.2015, 0.7043, 0.1802], ["Nb", 0.2819, 0.1969, 0.9519], ["Nb", 0.361, 0.8967, 0.9528], ["O", 0.4839, 0.4297, 0.2671], ["Nb", 0.228, 0.1774, 0.3095], ["O", 0.2623, 0.5565, 0.8921], ["O", 0.5847, 0.2381, 0.8246], ["O", 0.1951, 0.5431, 0.1136], ["Nb", 0.4898, 0.6562, 0.5159], ["O", 0.5924, 0.2996, 0.432], ["O", 0.4458, 0.8701, 0.0932], ["O", 0.6758, 0.0342, 0.7844], ["O", 0.0695, 0.4217, 0.9614], ["O", 0.2918, 0.4124, 0.5004], ["O", 0.7588, 0.3282, 0.249], ["O", 0.8914, 0.0318, 0.8756], ["O", 0.0273, 0.6775, 0.1554], ["Nb", 0.9429, 0.1844, 0.8608], ["O", 0.2159, 0.1672, 0.141], ["O", 0.0644, 0.0822, 0.2755], ["O", 0.9647, 0.2143, 0.7016], ["O", 0.0887, 0.1784, 0.9449], ["O", 0.4116, 0.4511, 0.7292], ["O", 0.3089, 0.2134, 0.7948], ["O", 0.5958, 0.6558, 0.1255], ["Nb", 0.023, 0.5234, 0.0952], ["Nb", 0.6798, 0.0251, 0.6194], ["Nb", 0.4359, 0.3591, 0.3975], ["O", 0.0036, 0.9596, 0.0823], ["O", 0.4352, 0.1595, 0.0103], ["O", 0.7202, 0.177, 0.5731], ["Pr", 0.7202, 0.6083, 0.9616], ["O", 0.8355, 0.2875, 0.9153], ["Nb", 0.9071, 0.5037, 0.5897], ["Pr", 0.0425, 0.8263, 0.9274], ["O", 0.6221, 0.7087, 0.5847], ["O", 0.5377, 0.9927, 0.5629], ["O", 0.0244, 0.0423, 0.5148], ["O", 0.6699, 0.9827, 0.0012], ["O", 0.7385, 0.1019, 0.3369], ["O", 0.878, 0.6631, 0.5646], ["O", 0.2945, 0.3447, 0.9982], ["Nb", 0.0705, 0.9241, 0.3792], ["Nb", 0.166, 0.8087, 0.6486], ["O", 0.3444, 0.7781, 0.8379], ["O", 0.8201, 0.8127, 0.0086], ["O", 0.191, 0.5991, 0.3455], ["Nb", 0.7562, 0.3293, 0.0823], ["O", 0.8782, 0.806, 0.7809], ["O", 0.2185, 0.7894, 0.0414], ["O", 0.2322, 0.0368, 0.3991], ["O", 0.9298, 0.8953, 0.3205], ["Nb", 0.749, 0.2448, 0.3972], ["O", 0.4755, 0.7324, 0.3734], ["O", 0.2455, 0.0086, 0.9602], ["O", 0.7686, 0.8937, 0.5941], ["O", 0.7777, 0.4205, 0.5497], ["O", 0.6617, 0.7894, 0.8203], ["O", 0.3649, 0.6702, 0.1858], ["Pr", 0.6073, 0.3562, 0.6572], ["O", 0.1314, 0.6686, 0.7374], ["Nb", 0.7581, 0.9023, 0.8861], ["O", 0.639, 0.4258, 0.0351], ["Pr", 0.7903, 0.9712, 0.1832], ["O", 0.5103, 0.4969, 0.4991], ["O", 0.9057, 0.2518, 0.4542], ["O", 0.9073, 0.1805, 0.1102], ["O", 0.0374, 0.4601, 0.5016], ["O", 0.3842, 0.1945, 0.3757], ["Nb", 0.0934, 0.522, 0.834], ["Nb", 0.382, 0.6125, 0.803], ["Pr", 0.4055, 0.4887, 0.087], ["Nb", 0.5192, 0.7676, 0.2068], ["O", 0.3757, 0.6595, 0.6332], ["Nb", 0.0489, 0.1074, 0.1122], ["O", 0.1719, 0.4114, 0.7318], ["O", 0.1196, 0.2616, 0.4015], ["O", 0.504, 0.5928, 0.9028], ["O", 0.3024, 0.8746, 0.6013], ["O", 0.4382, 0.2599, 0.5981], ["Nb", 0.5745, 0.12, 0.9294], ["O", 0.1928, 0.2096, 0.602], ["Nb", 0.7718, 0.7306, 0.6778], ["O", 0.0341, 0.44, 0.2456]]}, "structure_after_r2scan": {"lattice_angstrom": [[11.522, -0.346, -0.05], [-0.346, 11.586, 0.435], [-0.05, 0.435, 10.91]], "sites_fractional": [["O", 0.0762, 0.8328, 0.5488], ["Pr", 0.3612, 0.079, 0.5995], ["O", 0.021, 0.6138, 0.9294], ["O", 0.2911, 0.3702, 0.2754], ["Nb", 0.2998, 0.3516, 0.6601], ["O", 0.1529, 0.8908, 0.8054], ["O", 0.6226, 0.887, 0.2276], ["Nb", 0.0376, 0.2035, 0.5459], ["O", 0.4161, 0.0047, 0.8361], ["O", 0.6737, 0.1591, 0.0513], ["Nb", 0.1579, 0.4523, 0.3401], ["O", 0.9642, 0.4801, 0.7397], ["O", 0.7273, 0.5712, 0.736], ["O", 0.1531, 0.8371, 0.2985], ["O", 0.8426, 0.4804, 0.0644], ["Nb", 0.1834, 0.7081, 0.2071], ["Nb", 0.2991, 0.1988, 0.9577], ["Nb", 0.3116, 0.8987, 0.9384], ["O", 0.501, 0.4556, 0.2737], ["Nb", 0.2363, 0.182, 0.3165], ["O", 0.2607, 0.551, 0.916], ["O", 0.59, 0.2268, 0.8225], ["O", 0.182, 0.5323, 0.1624], ["Nb", 0.5188, 0.6654, 0.5088], ["O", 0.6036, 0.3151, 0.4342], ["O", 0.4262, 0.876, 0.0597], ["O", 0.6447, 0.0233, 0.7605], ["O", 0.0658, 0.4104, 0.988], ["O", 0.2969, 0.4246, 0.4903], ["O", 0.7593, 0.2971, 0.2339], ["O", 0.8821, 0.0323, 0.866], ["O", 0.0176, 0.6705, 0.1527], ["Nb", 0.9415, 0.1847, 0.8743], ["O", 0.2309, 0.1754, 0.1429], ["O", 0.0761, 0.0798, 0.2724], ["O", 0.9709, 0.2236, 0.7047], ["O", 0.1006, 0.1827, 0.9303], ["O", 0.3957, 0.4674, 0.7329], ["O", 0.3211, 0.2142, 0.7875], ["O", 0.5774, 0.6684, 0.1245], ["Nb", 0.0004, 0.5125, 0.0999], ["Nb", 0.6823, 0.0346, 0.5757], ["Nb", 0.4426, 0.3694, 0.4042], ["O", 0.0018, 0.9379, 0.1008], ["O", 0.4394, 0.1382, 0.015], ["O", 0.7181, 0.1936, 0.598], ["Pr", 0.6981, 0.6164, 0.9649], ["O", 0.8338, 0.2938, 0.9086], ["Nb", 0.9306, 0.4972, 0.5753], ["Pr", 0.0081, 0.8083, 0.952], ["O", 0.6647, 0.7336, 0.5347], ["O", 0.5333, 0.0048, 0.5399], ["O", 0.0178, 0.0527, 0.5239], ["O", 0.6548, 0.9617, 0.9721], ["O", 0.7281, 0.0916, 0.4003], ["O", 0.8943, 0.6559, 0.5556], ["O", 0.3281, 0.343, 0.9956], ["Nb", 0.0621, 0.932, 0.3974], ["Nb", 0.1875, 0.8036, 0.6736], ["O", 0.3345, 0.7731, 0.835], ["O", 0.802, 0.8167, 0.9972], ["O", 0.1767, 0.6071, 0.3715], ["Nb", 0.7379, 0.3117, 0.0573], ["O", 0.8793, 0.7797, 0.7824], ["O", 0.1999, 0.7917, 0.0448], ["O", 0.2321, 0.0451, 0.4216], ["O", 0.9202, 0.9066, 0.3398], ["Nb", 0.7513, 0.2526, 0.4068], ["O", 0.4713, 0.7401, 0.3656], ["O", 0.2197, 0.019, 0.9984], ["O", 0.7729, 0.9087, 0.6399], ["O", 0.797, 0.4151, 0.5337], ["O", 0.6558, 0.7681, 0.804], ["O", 0.3448, 0.688, 0.1896], ["Pr", 0.6268, 0.3667, 0.6586], ["O", 0.1792, 0.6377, 0.7136], ["Nb", 0.743, 0.9005, 0.8381], ["O", 0.6261, 0.4077, 0.0141], ["Pr", 0.7921, 0.9744, 0.1427], ["O", 0.5262, 0.5067, 0.5091], ["O", 0.9098, 0.2538, 0.4457], ["O", 0.9308, 0.148, 0.0737], ["O", 0.0557, 0.438, 0.5031], ["O", 0.3912, 0.205, 0.3857], ["Nb", 0.1078, 0.5076, 0.8428], ["Nb", 0.3781, 0.6174, 0.8046], ["Pr", 0.385, 0.5033, 0.1038], ["Nb", 0.5058, 0.7842, 0.1899], ["O", 0.4273, 0.6863, 0.6403], ["Nb", 0.0776, 0.0807, 0.0978], ["O", 0.1705, 0.3894, 0.7537], ["O", 0.123, 0.2694, 0.3845], ["O", 0.4944, 0.5959, 0.9141], ["O", 0.3089, 0.8808, 0.6021], ["O", 0.4421, 0.2873, 0.5982], ["Nb", 0.5606, 0.0918, 0.9108], ["O", 0.1981, 0.2159, 0.5965], ["Nb", 0.7835, 0.7134, 0.6627], ["O", 0.0055, 0.4365, 0.2613]]}, "run_times": ["r²SCAN and HSE06 on the channel's crystal in our DFT code (4 atoms): 11 s on 16 vCPUs (Intel Xeon).", "melt and quench of the insulator on the channel with PET-MAD, 10 runs (276 atoms): 1,212 to 19,611 s each on 16 vCPUs (AMD EPYC).", "r²SCAN relaxation of the stack in our DFT code, 10 runs (366 atoms): 498 to 903 s each on 16 vCPUs (AMD EPYC, Intel Xeon).", "melt, quench and vibrations of the glass with PET-MAD, on its energy's gradient, 6 runs (99 atoms): 1,891 to 3,119 s each on 4 vCPUs (Intel Xeon).", "r²SCAN relaxation of the glass in our DFT code, 6 runs (99 atoms): 138 to 1,473 s each on 16 vCPUs (AMD EPYC, Intel Xeon).", "levels of the glass in our DFT code, once with HSE06 and twice with dielectric-dependent PBE0, 6 runs (99 atoms): 249 to 431 s each on 16 vCPUs (AMD EPYC, Intel Xeon)."]}